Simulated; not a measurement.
{"film": "amorphous InGaZnO₄ of low density (4.75 g/cm³)", "defect": "one H in an oxygen vacancy", "method": "Plane-wave PAW DFT in VASP 6.6.1, with the potentials In_d, Ga_d_GW, Zn, O and H, at 450 eV, in a periodic amorphous cell of about 72 metal atoms, made self-consistent at the one k-point (¼, ¼, ¼). Each run begins with a rough one in PBEsol, which in a charged cell gives a BRMIX warning, as it starts from neutral atoms. Every run is a single point at a structure that r²SCAN relaxed in our DFT code, in a cell that a learned potential had quenched. A defect's structure is a minimum from a search about one site. It needn't be the lowest there, nor its charge the stable one. The cell has one defect for about 100 O, and a uniform background cancels any charge. Its O are matched to the perfect film's by the least movement, which also names any vacant site, and a distance from the defect is from the nearest of that site and its H. r²SCAN and LAK are meta-GGAs, and HSE06 is a screened hybrid. A quadrupole coupling, as NMR sees it, is C_Q = eQV_zz/h, where V_zz is the largest principal value in size of the electric field gradient at the nucleus, with the atoms at rest and no spin. η is that tensor's asymmetry, from 0 to 1, and near 1 the sign of C_Q means little. Q is 2.85783 for ²H, −25.58 for ¹⁷O, 772 for ¹¹⁵In, 107 for ⁷¹Ga and 122 for ⁶⁷Zn, in mb (Pyykkö, Mol. Phys. 116, 1328, 2018), the last good to 8%. The cores are frozen, so their polarisation is left out. The atoms described are any H, any hydroxyl's O, the nearest metal to any H on metal and, where electrons are trapped, the nearby metal or pair of metals whose spheres gain most s electrons in r²SCAN. Beside an H, those must also match the metals that hold the electrons in our DFT code. If that leaves no O or no metal, the most changed one is added, which is that within 4 Å whose 1s level the defect moves most, up or down. In, Ga and Zn count as bonded to O within 2.65, 2.35 and 2.5 Å, and to H within 2.45, 2.2 and 2.25, and H to O within 1.3.", "film's_making": "The film is modelled by 8 cubic, periodic and stoichiometric cells of 168 atoms, with no surface and no hydrogen of their own. A learned potential cooled each from a melt, at 10 K/ps from 1,900 to 700 K, in a swollen box that it then released, which left it less dense, with wider voids. r²SCAN relaxed the cells to zero pressure, though a cube keeps a shear stress of about 1 GPa, and aged them: it put a vacancy (neutral, and +2) or a proton at each O, or a hydride beside each metal atom, relaxed, undid that and relaxed again, and kept any form that was over 0.04 eV lower with no O–O or metal–metal bond. A wider search can still find lower ones. A sputtered or ALD film isn't made so, and its structure may differ.", "known_errors": "Against PySCF's r²SCAN with all electrons in 11 small molecules, the gradients at In, Ga and Zn were on average 10 to 12% too small with the usual potentials, and 2 to 4% with semicore ones, which free the next s and p shells. With either they were about 4% too small at O, and 3% too large at H. In four cells of amorphous InGaZnO₄, semicore potentials raised In's by 10%, Ga's by 9% and Zn's by 4%. No value here is corrected for that. In five defects' cells with the usual potentials, a cutoff of 600 eV or four k-points moved an element's in r²SCAN by under 1% on average. No larger cell was tried, and no second code has repeated a film.", "lab_check": "Against seven measured couplings of Zn, Ga and O in crystalline oxides and hydroxides, r²SCAN's median miss was 20%, which misses our bar of 15%, LAK's 20% and HSE06's 18%. r²SCAN's were 20 to 26% too small at three Ga, 43% at the one Zn, and up to 17% too large at three O. With semicore potentials, which we tried afterwards, its median miss was 18%. We found none at In or H, or in a film.", "series": "Quadrupole couplings: single H atoms in oxygen vacancies in amorphous InGaZnO₄ of low density (4.75 g/cm³)", "cell": {"name": "cell 2, site 110", "atoms_with_no_defect": "In24 Ga24 Zn24 O96", "side_Å": 13.91, "film's_density_g/cm³": 4.75}, "charge": "−1", "hydrogen_is": "H on metal", "metals_about_the_vacant_site_in_the_perfect_film": "In2Ga", "atoms_within_4_Å_of_the_defect_or_described_below,_by_their_numbers_in_this_cell,_xyz_in_Å": "the vacant site: 1.25 1.38 0.42; H 167: 0.00 0.00 0.00; In 14: -0.20 1.35 -1.25; Ga 40: 1.69 1.61 2.26; In 15: 3.19 1.50 0.07; In 3: -0.39 -2.00 -0.13; O 161: 1.76 0.91 -1.99; O 86: -0.91 2.81 0.10; O 72: 1.84 -0.22 2.46; O 123: -2.22 -1.37 -0.92; O 110: 0.99 -2.11 -1.76; O 108: 3.36 -0.64 -0.41; O 155: -1.37 0.52 -2.72; Ga 43: 2.29 -0.87 -1.92; O 102: 0.19 1.99 3.33; O 101: 1.24 -2.74 1.05; Zn 53: 0.07 4.33 -0.48; O 125: -1.59 -2.41 1.66; Zn 70: 2.70 -1.52 1.31; O 148: 3.63 3.03 -1.37; O 89: 0.37 3.23 -2.37; O 130: 2.90 2.26 3.46; Ga 30: -3.04 -0.19 -2.09; Zn 48: -3.23 -1.89 0.57; O 143: -2.78 1.59 2.08; In 11: 2.47 2.60 -3.07", "about_this_form": ["This form is a minimum in r²SCAN, but not in HSE06. Relaxing it in HSE06 in our DFT code led to another structure, with a move of 0.6 Å and a formation energy about 0.1 eV lower. All values here, HSE06's included, are at r²SCAN's structure.", "Its H is bonded as at charge +1, and metals nearby trap the two further electrons. Except in Ga-rich films with no In, such forms nearly always lie over their site's form at +1 in HSE06, even with the Fermi level at the conduction edge."], "nuclei": [{"nucleus": "²H of atom 167", "is": "an H on metal", "neighbours_(and_how_many_O_each_metal_has)": "In at 1.85 Å (4 O), In at 2.04 Å (5 O); nearest O at 2.77 and 2.81 Å", "C_Q_MHz": {"r²SCAN": 0.052, "LAK": 0.054, "HSE06": 0.054}, "η": {"r²SCAN": 0.23, "LAK": 0.23, "HSE06": 0.23}}, {"nucleus": "¹⁷O of atom 123", "is": "the most changed O within 4 Å", "neighbours_(and_how_many_O_each_metal_has)": "Ga at 1.85 Å (5 O), Zn at 1.88 Å (4 O), In at 2.09 Å (5 O)", "from_the_defect_Å": 2.77, "in_the_perfect_film": "Zn at 1.90 Å (4 O), Ga at 2.02 Å (4 O), In at 2.13 Å (5 O), In at 2.30 Å (6 O)", "moved_from_there_Å": 1.31, "in_the_perfect_film_in_r²SCAN": {"C_Q_MHz": -1.05, "η": 0.36}, "C_Q_MHz": {"r²SCAN": 5.01, "LAK": 4.67, "HSE06": 5.18}, "η": {"r²SCAN": 0.6, "LAK": 0.57, "HSE06": 0.64}}, {"nucleus": "¹¹⁵In of atom 14", "is": "the nearest metal to an H on metal", "neighbours": "O at 2.05, 2.12, 2.14 and 2.26 Å; H at 1.85 Å; nearest metal Zn at 3.09 Å", "from_the_defect_Å": 1.85, "in_the_perfect_film": "O at 2.11, 2.13, 2.13, 2.14, 2.28 and 2.30 Å; nearest metal Zn at 3.05 Å", "moved_from_there_Å": 0.08, "in_the_perfect_film_in_r²SCAN": {"C_Q_MHz": 212, "η": 0.45}, "C_Q_MHz": {"r²SCAN": 136, "LAK": 135, "HSE06": 141}, "η": {"r²SCAN": 0.41, "LAK": 0.39, "HSE06": 0.37}}, {"nucleus": "¹¹⁵In of atom 15", "is": "a metal with a share of the trapped electrons", "neighbours": "O at 2.15, 2.17, 2.19 and 2.58 Å; nearest metal Ga at 2.65 Å", "from_the_defect_Å": 1.97, "in_the_perfect_film": "O at 2.09, 2.11, 2.14, 2.16 and 2.22 Å; nearest metal Ga at 2.92 Å", "moved_from_there_Å": 0.18, "s_electrons_gained_in_r²SCAN": 0.16, "in_the_perfect_film_in_r²SCAN": {"C_Q_MHz": 178, "η": 0.75}, "C_Q_MHz": {"r²SCAN": -239, "LAK": -253, "HSE06": -259}, "η": {"r²SCAN": 0.97, "LAK": 0.9, "HSE06": 0.93}}, {"nucleus": "⁷¹Ga of atom 40", "is": "a metal with a share of the trapped electrons", "neighbours": "O at 1.82, 1.85 and 1.88 Å; nearest metal In at 2.65 Å", "from_the_defect_Å": 1.9, "in_the_perfect_film": "O at 1.82, 1.82, 1.83 and 1.88 Å; nearest metal In at 2.92 Å", "moved_from_there_Å": 0.31, "s_electrons_gained_in_r²SCAN": 0.06, "in_the_perfect_film_in_r²SCAN": {"C_Q_MHz": 13.3, "η": 0.66}, "C_Q_MHz": {"r²SCAN": 11.1, "LAK": 11.5, "HSE06": 11.7}, "η": {"r²SCAN": 0.64, "LAK": 0.55, "HSE06": 0.65}}], "other_atoms_within_4_Å": {"columns": "the atom (and its neighbours), its distance from the defect in Å, C_Q in MHz in the perfect film in r²SCAN, the same here in r²SCAN, LAK and HSE06, and η here in r²SCAN", "rows": ["In 3 (5 O and 1 H, was 5 O) 2.04 160 176 175 191 0.94", "O 161 (In3Ga, was In2Ga) 2.51 4.55 3.16 2.86 3.35 0.72", "O 86 (InGaZn) 2.61 5.26 5.06 4.72 5.27 0.53", "O 72 (InGaZn) 2.66 5.57 5.43 4.95 5.64 0.29", "O 110 (In2Ga) 2.92 5.24 4.83 4.36 5.10 0.85", "O 108 (In2GaZn) 3.03 -2.39 -1.92 -1.76 -2.05 0.26", "O 155 (InGa2) 3.09 4.86 5.10 4.69 5.31 0.50", "Ga 43 (4 O) 3.12 -8.9 -12.6 -12.6 -13.1 0.60", "O 102 (Ga2Zn) 3.16 5.87 5.90 5.40 6.05 0.55", "O 101 (InZn3) 3.19 2.94 2.92 2.75 3.03 0.20", "Zn 53 (4 O) 3.30 43.9 40.1 40.8 40.9 0.82", "O 125 (In2Zn2) 3.33 4.31 4.18 3.73 4.50 0.35", "Zn 70 (4 O) 3.36 19.0 20.6 20.9 20.9 0.64", "O 148 (In3) 3.41 5.89 5.21 4.92 5.38 0.42", "O 89 (In2GaZn) 3.47 4.18 -3.60 -3.43 -3.73 0.89", "O 130 (Ga2, was InGa2) 3.57 5.42 -4.58 -4.26 -4.84 0.72", "Ga 30 (5 O, was 4 O) 3.69 27.5 9.1 9.1 9.2 0.74", "Zn 48 (4 O) 3.79 34.1 -27.4 -27.6 -28.6 0.65", "O 143 (Ga3, was Ga3Zn) 3.82 -1.60 5.51 5.11 5.69 0.46", "In 11 (5 O) 3.90 197 -249 -245 -264 0.68"]}, "run_times": ["r²SCAN ground state, with core levels and field gradients, in VASP, 2 runs (168 atoms): 542 to 980 s each on 16 vCPUs (AMD EPYC, Intel Xeon).", "LAK ground state, with core levels and field gradients, in VASP (168 atoms): 1,233 s on 16 vCPUs (AMD EPYC).", "HSE06 ground state, with core levels and field gradients, in VASP (168 atoms): 2,478 s on 16 vCPUs (AMD EPYC)."]}